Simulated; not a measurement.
{"formula": "Cs2Li2PaTe4", "space_group": "C2/m", "property": "band gap and magnetic moments under pressure", "method": {"name": "r²SCAN+rVV10, from cells of slightly less and more volume with the shape and atoms relaxed, at 0 K", "program": "dft", "known_error": "In our tests of r²SCAN on nine mostly stiff crystals without moments, the gap's dE/d ln V was on average 1.0 eV from the measured one and its dE/dP 7 meV per GPa, though a soft crystal's error per GPa can be many times that, and those tests say nothing of a magnet's slopes."}, "notes": ["The slopes leave out spin–orbit coupling, which can change them.", "The remaining notes are on the crystal's structure and ground state.", "Few compounds of Pa have been made, so a missing competing phase is likelier than usual.", "A partly filled 5f shell has several states in r²SCAN, and a calculation can end in one that is up to 0.1 eV per atom above the lowest, with another gap and another ranking of the magnetic orders.", "With moments on an open 5f shell, the gap in r²SCAN+rVV10 was typically one to two thirds of HSE06's in our tests, both without spin–orbit coupling, which may narrow them.", "With spin–orbit coupling a gap in r²SCAN+rVV10 is usually too narrow, so it needn't be nearer the real one than the gap without.", "r²SCAN+rVV10 can choose the wrong magnetic order, or give one to a crystal that really has none."], "caution": "Some of these results are doubtful; see the notes after them.", "structure": {"cell": {"a": 16.82, "b": 4.624, "c": 8.732, "beta": 108.94}, "sites": [["Cs", "4i", 0.138, 0, 0.5644], ["Li", "4i", 0.3194, 0, 0.0144], ["Pa", "2a", 0, 0, 0], ["Te", "4i", 0.1924, 0, 0.1636], ["Te", "4i", 0.4841, 0, 0.2296]], "relaxed_in": "r²SCAN+rVV10", "starting_structure": "a calculated one from the Alexandria database"}, "values": {"gap_slope_with_pressure_meV_per_GPa": -28.3, "gap_slope_with_log_volume_eV": 0.7, "least_direct_gap_slope_with_log_volume_eV": 0.69, "log_moment_slope_with_log_volume": 0.16, "hydrostatic_bulk_modulus_GPa": 24.7}, "ground_state": {"method": "r²SCAN+rVV10", "program": "dft", "energy_above_hull_meV_per_atom": 0, "band_gap_eV": 0.88, "band_gap_with_spin_orbit_eV": 0.72, "magnetic_order": "antiferromagnetic"}, "notes_on_the_results": {"notes": ["With 2% less and more volume (steps of 0.02 in ln V), and the shape and atoms relaxed, in the same magnetic order, the pressure changes by +0.52 and −0.47 GPa, which is a bulk modulus of 24.7 GPa. Each 1% of volume changes a by 0.30%, b by 0.31% and c by 0.40%, and the angles too.", "The r²SCAN+rVV10 gap changes by −15 meV when squeezed and by +13 meV when stretched, so dE/d ln V is 0.70 eV and dE/dP is −28.3 meV per GPa.", "The gap stays direct, so the least direct gap has nearly the same slope.", "The integral of the spin density's size, which is 0.15 μB per atom, changes by −0.33% when squeezed and by +0.32% when stretched, so d ln m/d ln V is 0.16.", "A slope of under 1 eV in the volume is within the method's error, so even its sign is unsure.", "The remaining notes are on the crystal's structure and ground state.", "The ground state's moments on protactinium are the spins alone, without the orbital moments that spin–orbit coupling brings. The real moments on protactinium, and their order, may be quite different, or they may vanish."]}, "run_times": {"this_property": ["r²SCAN+rVV10 relaxation in a fixed cell, 9 runs (18 atoms, 64 k-points, spin-polarised): from 2.4 min (1 step) to 9.2 min (3 steps) on 16 vCPUs, summing to 50 min.", "r²SCAN+rVV10 single point with band energies, 3 runs (18 atoms, 64 k-points, bands at 66 k-points, spin-polarised): 77 to 81 s each on 16 vCPUs (Intel Xeon), summing to 3.9 min.", "Together these used 14 vCPU-hours."]}}